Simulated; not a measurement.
{"formula": "Cs3Sb2Cl9", "space_group": "P-3m1", "property": "spin–orbit splittings at the band edges", "method": {"name": "r²SCAN with spin–orbit coupling", "program": "dft", "known_error": "In our tests on 11 semiconductors with no atom heavier than tellurium, r²SCAN's split-off energies were typically 5% under the measured ones (in Carrier and Wei, arXiv:cond-mat/0403409), while its gaps are usually too narrow, and its spin splittings have had only one test against measurement (Sakano et al., arXiv:1205.3005)."}, "notes": ["The bands, and so the gap, were made self-consistent with spin–orbit coupling, with no atom moved.", "The crystal has an inversion, which with time reversal keeps every level twofold, so no band's spins are split.", "The remaining notes are on the crystal's structure and ground state.", "The gap of a halide in r²SCAN+rVV10 is typically 25 to 35% too narrow, by our tests.", "With spin–orbit coupling a gap in r²SCAN+rVV10 is usually too narrow, so it needn't be nearer the real one than the gap without."], "values": {"r²SCAN_gap_without_the_coupling_eV": 2.46, "r²SCAN_gap_with_the_coupling_eV": 2.2, "valence_top_at": "Γ", "conduction_bottom_at": "A", "valence_spin_splitting_meV": 0, "valence_spin_splitting_coefficient_α_eV_Å": 0, "conduction_spin_splitting_meV": 0, "conduction_spin_splitting_coefficient_α_eV_Å": 0}, "measured": ["Measured: optical gap 2.86 eV (295 K, UV-vis absorption)."], "structure": {"cell": {"a": 7.497, "c": 9.231}, "sites": [["Cs", "1a", 0, 0, 0], ["Cs", "2d", "1/3", "2/3", 0.3311], ["Sb", "2d", "1/3", "2/3", 0.8094], ["Cl", "3e", 0.5, 0, 0], ["Cl", "6i", 0.1714, 0.8286, 0.6611]], "relaxed_in": "r²SCAN+rVV10", "starting_structure": "a calculated one from the Materials Project"}, "ground_state": {"method": "r²SCAN+rVV10", "program": "dft", "energy_above_hull_meV_per_atom": 0, "magnetic_order": "none"}, "notes_on_the_results": {"notes": ["Without the coupling, neither edge is a threefold level that lies clear of the other bands, so no split-off energy is given."]}, "run_times": {"this_property": ["r²SCAN single point, 2 runs (14 atoms): 9 s (18 k-points) and 13 s (100 k-points) on 4 vCPUs (AMD EPYC).", "r²SCAN single point with band energies, 2 runs (14 atoms, 18 k-points): 12 s (bands at 24 k-points) and 13 s (bands at 14 k-points) on 4 vCPUs (AMD EPYC).", "r²SCAN+SOC single point with band energies (14 atoms, 18 k-points, with a search for the band edges over many further k-points): 11 s on 16 vCPUs (AMD EPYC).", "Together these used 6.1 vCPU-minutes."]}}